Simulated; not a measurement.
{"formula": "La2AuZn", "space_group": "Fm-3m", "property": "Bader charges", "method": {"name": "r²SCAN, with Bader's analysis of the density", "program": "our DFT code", "known_error": "In our tests on over 100 crystals, our DFT code's and VASP's mean charges of an element differed by 0.01 e in the median, and by about 0.3 e at most, in perchlorates, where our DFT code's match a calculation with all the electrons."}, "notes": ["A Bader charge is not an oxidation state: in a salt it's usually smaller, and in an alloy it also counts how the atoms share the space.", "Our own script averages the atoms' charges, and gives any maximum of the density on a bond between two like atoms of a non-metal or metalloid to those atoms.", "Electrons between the atoms, as in an electride, count as an atom's unless the density has a maximum there.", "The values leave out spin–orbit coupling."], "values": {"mean_charges_e": {"La": 1.35, "Au": -1.7, "Zn": -1.0}, "mean_basin_volumes_Å3": {"La": 24.1, "Au": 32.8, "Zn": 26.2}}, "structure": {"cell": {"a": 7.539}, "sites": [["La", "8c", 0.25, 0.25, 0.25], ["Au", "4a", 0, 0, 0], ["Zn", "4b", 0.5, 0.5, 0.5]], "relaxed_in": "r²SCAN", "starting_structure": "a calculated one from the Alexandria database"}, "ground_state": {"method": "r²SCAN", "program": "our DFT code", "energy_above_hull_meV_per_atom": 51, "magnetic_order": "none"}, "notes_on_the_results": {"notes": ["The remaining notes are on the crystal's structure and ground state.", "Another structure of this formula, one from Alexandria in space group Pmma, lies 27 meV per atom below the crystal."]}, "run_times": {"this_property": ["Our DFT code, r²SCAN single point with Bader charges (4 atoms, 2,000 k-points): 19 s on 4 vCPUs (Intel Xeon)."]}}